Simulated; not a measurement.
{"property": "capture of carriers at a defect's level", "host": "α-Al₂O₃", "formula": "Al2O3", "space_group": "R-3c", "defect": "an interstitial N", "symbol": "N_i", "level": "(+3/+2)", "series": ["Capture at the levels of N_i in α-Al₂O₃", "Capture at the (+3/+2) level of N_i in α-Al₂O₃, alone and with a neighbouring defect", "Capture at the (+3/+2) level of interstitials in α-Al₂O₃", "Capture at the (+3/+2) level of interstitial N, in several hosts"], "method": "Every value is calculated by DFT, and not measured, in our plane-wave PAW DFT code. Each is under its method's name: the screened hybrid HSE06; DD-r²SCAN, which is r²SCAN with a share of 1/ε∞ = 0.322 of unscreened exact exchange; the middle-range hybrid HISS; or plain r²SCAN, whose gap is too narrow. The cell has 190 sites, on r²SCAN's lattice, with one mean-value k-point and smooth cutoffs centred on 510 eV (HSE06 and HISS) and 540 eV (DD-r²SCAN and r²SCAN). Each charge's start came from a search of many sites, shapes and spins in r²SCAN and HSE06. HSE06 relaxed those starts. To find two states that a downhill path joins, one charge's structure is then given the other charge and relaxed. Each method relaxed both states at those spins, and followed each along the line through the minima, with closed shells kept unpolarised. Lower electronic states were searched for at both minima's structures, and not at the other points. The points take a looser SCF tolerance than the default, which moved a test's energy by under 0.2 meV. Where the carrier leaves its orbital on the defect, the difference of the two curves is extended as a straight line. Levels have Kumagai and Oba's correction (Phys. Rev. B 89, 195205), and count from that method's own band edges. The ions beyond the cell are added, as a second vibration that a point charge displaces, to the relaxation energies, Huang–Rhys factors, light, barriers and cross-sections. Cross-sections follow Alkauskas, Yan and Van de Walle (Phys. Rev. B 90, 075202), on each method's anharmonic curves. All take HSE06's electron–phonon coupling with the bands within 26 meV of the edge, uncorrected for the cell's charge, and a point charge's Sommerfeld factor at HSE06's harmonic mean mass. That analysis is by our own code. There is no spin–orbit coupling, dispersion term, vibrational entropy or narrowing of the gap by vibrations.", "lab_check": {"result": "This kind missed most of the marks that were set before it was compared with measurements. Only its levels passed. The figures are HSE06's, mostly for Si, Ge and GaN, and no gate oxide or silicon nitride was checked.", "levels": "Passed in HSE06 and DD-r²SCAN, and missed in the other two. 55 of 57 were found, and missed by 0.13 eV on average (10% of the gap), and by up to 0.67. DD-r²SCAN's missed by 0.13, HISS's by 0.18 and r²SCAN's by 0.28. Differences within a host missed by 0.14 eV, which is 90% of their mean size, though those over 0.2 eV had the right sign in 93% of pairs. The only three in oxides (Ga₂O₃ and ZnO) were all about 0.4 eV too shallow (34 to 71% of their depth). HSE06's gaps of GaN and AlN are 8% too narrow, and the other hybrids' 5 to 16% too wide. Oxides' gaps may be further off.", "relaxation_energies": "Missed. 20 were too large by 0.17 eV on average (53% of the measured mean), as an offset and not a factor, and the other hybrids' were larger still. In GaN about 0.07 eV of that comes from how the measured ones are defined. Changes within a host were good to 28%, and those over 0.1 eV had the right sign in 96% of pairs. Ten phonon energies were 37% too low, largely as they leave out the ions beyond the cell.", "light": "Missed. All 16 energies were too low, by 0.45 eV on average (17%; DD-r²SCAN's missed by 12% and HISS's by 11%) and by up to 1.3 in ZnO, though changes over 0.2 eV within a host all had the right sign. Ten widths in GaN were within 11% on average, but their order was unreliable.", "cross_sections": "Missed badly. 30 of 44 got a value. The 16 that release under three times their relaxation energy were off by a median factor of 10, and by up to 10⁵. The other 14 were off by a median factor of about 6,000, and by up to 10¹⁰ or more, nearly all too low, as were all 7 at attractive centres.", "barriers": "Missed. The cross-sections' own had a value for only 11, which missed by 0.02 eV on average, or as much as their size. Of the 16 classical barriers on the curves, 8 were under 0.1 eV, and the rest were 0.12 to 2.3 eV. So a high barrier or a small cross-section here doesn't show that the real capture is slow."}, "known_error": "A random sample, of 69 levels of 25 defects, was repeated in HSE06 in a cell about twice as large, at one k-point. In gaps over 2 eV the levels moved by 0.3% of the gap on average, the relaxation energies by 1.5% of their mean and the barriers by 5% of theirs. In narrower gaps those were 1.3%, 7% and 27%, the last mostly in a few cases. Cross-sections typically moved under twofold, but at worst by over 10⁵ (in Ge). By the later, fuller set of those repeats, about one in nine distances between the minima, and one in seven Huang–Rhys factors, moved by 10% or more. Searching 26 crossings in all coordinates changed their barriers by about 20% of their mean, and lowered 5 by over 0.1 eV. In a small cell, VASP's HSE06 repeated 172 sums of the two relaxation energies to 0.3% of their mean in the wider gaps, and to 0.5% in the narrower. In one more it ended in another electronic state, and was 55% higher. A barrier that rests on an extended curve is rough. Searching 47 defects again, with three times the random moves, found a state that was over 0.1 eV lower at 5 of their 154 stable charges (3%), all in oxides.", "definitions": "Q is the mass-weighted distance along the straight line from the higher charge's minimum (x = 0) to the lower's (x = 1). A charge's relaxation energy is its energy at the other's structure above its own minimum. Its phonon energy is from the cell's curvature along Q about that minimum, and its Huang–Rhys factor counts the phonons in its relaxation. A barrier on the curves is the least classical energy at which the two states meet, with the carrier at its band's edge. Tunnelling or a crossing off the line can make a real activation energy far lower, and a repulsive centre's field adds to it. Marcus's is (released − λ)²/4λ, for the mean relaxation energy λ, where the two are within twofold. A capture is inverted if it releases more than the final charge's relaxation energy. Light's energies are vertical ones, between the level and that band's edge. They're given where they lie in the gap and both charges keep the carrier on the defect, and don't show that it glows. A width is at half height, for a Gaussian. It takes one vibration along the line for all those in the cell, and so is narrower than they would give wherever soft and stiff ones both take part. A cross-section is for direct capture by many phonons alone, into one final structure, and is the coefficient over √(3kT/m), with the density-of-states mass. It leaves out capture through excited or hydrogen-like states, other vibrations, Auger capture and light, so a real one can be far larger. The carrier is taken to be in its band, though many oxides trap holes by themselves. A host's atom between the sites, with an empty site beside it, has sometimes just swung aside by about 1 Å, with its bonds whole. A small v is a vacancy.", "notes_with_values_in_HSE06_unless_they_name_another_method": ["Some of these results are doubtful; see the notes after them."], "band_gap_eV": {"HSE06": 8.11, "DD-r²SCAN": 10.15, "HISS": 9.45, "r²SCAN": 7.15}, "level_above_valence_band_eV": {"HSE06": 1.43, "DD-r²SCAN": 2.24, "HISS": 1.97, "r²SCAN": 0.46}, "distance_between_the_minima_u½Å": {"HSE06": 3.94, "DD-r²SCAN": 4.03, "HISS": 4.07, "r²SCAN": 3.77}, "longest_move_of_an_atom_Å": {"HSE06": 0.56, "DD-r²SCAN": 0.59, "HISS": 0.59, "r²SCAN": 0.54}, "part_of_each_relaxation_energy_from_ions_beyond_the_cell_eV": 0.39, "states": [{"charge": 3, "net_spin_μB": 0, "structure_in_HSE06": "One N lies between the sites, with 3 O at 1.39 to 1.42 Å and 2 Al at 2.19 to 2.30 Å. Of the host's other atoms, these have drawn apart: O–Al from 1.97 to 2.63 Å.", "relaxation_energy_eV": {"HSE06": 2.31, "DD-r²SCAN": 2.65, "HISS": 2.77, "r²SCAN": 1.63}, "phonon_energy_meV": {"HSE06": 73, "DD-r²SCAN": 78, "HISS": 83, "r²SCAN": 57}, "Huang_Rhys_factor": {"HSE06": 30.0, "DD-r²SCAN": 33.0, "HISS": 32.0, "r²SCAN": 25.0}}, {"charge": 2, "net_spin_μB": 1, "structure_in_HSE06": "One N lies between the sites, with 2 O at 1.32 to 1.36 Å and 1 Al at 1.92 Å. Of the host's other atoms, these have drawn apart: Al–O from 1.86 to 2.50 Å and O–Al from 1.97 to 2.73 Å.", "relaxation_energy_eV": {"HSE06": 5.7, "DD-r²SCAN": 6.3, "HISS": 6.44, "r²SCAN": 5.15}, "phonon_energy_meV": {"HSE06": 47, "DD-r²SCAN": 48, "HISS": 49, "r²SCAN": 46}, "Huang_Rhys_factor": {"HSE06": 120.0, "DD-r²SCAN": 130.0, "HISS": 130.0, "r²SCAN": 110.0}}], "electron_capture": {"reaction": "N_i(+3) + e⁻ → N_i(+2)", "centre": "attractive", "energy_released_eV": {"HSE06": 6.68, "DD-r²SCAN": 7.91, "HISS": 7.48, "r²SCAN": 6.69}, "barrier_rests_on_an_extended_curve_in": "HSE06 and HISS", "barrier_on_the_curves_eV": {"HSE06": "0.1 to 0.7, by where the extension begins", "DD-r²SCAN": "not found, as the level stops moving", "HISS": "0.1 to 1.0, by where the extension begins", "r²SCAN": "not found, as the level stops moving"}, "emitted_light_eV": {"HSE06": 0.99, "DD-r²SCAN": 1.61, "HISS": 1.04, "r²SCAN": 1.54}, "no_cross_section": "The curves give none."}, "hole_capture": {"reaction": "N_i(+2) + h⁺ → N_i(+3)", "centre": "repulsive", "energy_released_eV": {"HSE06": 1.43, "DD-r²SCAN": 2.24, "HISS": 1.97, "r²SCAN": 0.46}, "barrier_on_the_curves_eV": {"DD-r²SCAN": 0.05}, "absorbed_light_that_frees_the_carrier_eV": {"HSE06": 7.13, "DD-r²SCAN": 8.54, "HISS": 8.4, "r²SCAN": 5.61}, "doubts_on_the_cross_section": "In HSE06, DD-r²SCAN and HISS the curves cross close to the minimum at which the coupling was taken, where a coupling that is linear in the move vanishes, so the cross-section may be off tenfold or more, mostly by being too small. With the coupling at N_i(+3) instead, HSE06 gives 2e-21 cm², though that coupling may be another orbital's. A point charge overstates the repulsion of so heavy or weakly screened a carrier.", "direct_multiphonon_cross_section_at_300_K_cm²": {"HSE06": 3.9e-23, "DD-r²SCAN": 1.1e-21, "HISS": 1.1e-22, "r²SCAN": "under 1e-24"}, "its_range_among_the_hybrids_in_decades": 1.5, "in_HSE06": {"coupling_eV_per_u½Å": 0.046, "coupling_taken_at": "N_i(+2)", "Sommerfeld_factor_at_300_K": 5.9e-06, "coefficient_at_300_K_cm³_per_s": 3.1e-16, "cross_section_cm²": {"150 K": "under 1e-24", "450 K": 9.2e-22}, "its_activation_energy_near_300_K_eV": 0.21}}, "agreement_between_methods": {"the_level_lies": {"in the gap's lower half": "HSE06, DD-r²SCAN, HISS and r²SCAN"}, "the_electron's_capture_is": {"inverted": "HSE06, DD-r²SCAN, HISS and r²SCAN"}, "the_hole's_capture_is": {"not inverted": "HSE06, DD-r²SCAN, HISS and r²SCAN"}, "range_of_λ_among_the_hybrids_as_percent_of_its_mean": 14}, "atoms_in_HSE06": {"orbital_that_takes_the_carrier": "By Löwdin's projections at x = 0.4 and one k-point, which can make like atoms differ, it has 49% on N1 (mostly p), 28% on O3 (mostly p) and 5% on O1 (mostly p), and 0% on the half of the atoms that is furthest from the defect.", "bonds_and_near_distances_that_change_most_Å_from_+3_to_+2": ["O3–N1 1.416 → 2.321", "Al3–O3 2.378 → 1.998", "Al1–O1 2.171 → 2.498", "Al2–N1 2.298 → 2.604", "Al1–N1 2.194 → 1.920", "Al4–O1 2.354 → 2.136"], "columns": "atom | place at x = 0, in Å from the defect's middle | move to x = 1, in Å | moments at x = 0 and 1, in μB | Bader charges likewise", "nearest_atoms": ["N1 | 0.00 0.00 0.00 | 0.13 0.30 0.46 | 0.00 0.58 | 0.41 0.15", "O1 | 1.05 -0.01 0.91 | 0.28 0.12 0.05 | 0.00 0.12 | -1.05 -1.02", "O2 | 0.21 1.11 -0.82 | 0.00 0.02 0.20 | 0.00 0.09 | -1.05 -1.03", "O3 | 0.18 -1.11 -0.86 | 0.15 -0.29 -0.24 | 0.00 0.05 | -1.06 -1.69", "Al1 | -0.80 0.01 2.04 | -0.12 0.02 0.00 | 0.00 0.02 | 2.59 2.58", "Al2 | -0.77 0.05 -2.17 | 0.11 -0.14 0.17 | 0.00 0.01 | 2.58 2.58", "O4 | -1.42 -1.51 1.18 | -0.01 0.02 -0.03 | 0.00 0.01 | -1.71 -1.71", "O5 | -1.56 1.46 1.15 | -0.10 0.07 0.02 | 0.00 0.03 | -1.71 -1.70", "Al3 | 1.89 -1.29 -2.50 | -0.08 -0.05 0.05 | 0.00 0.00 | 2.58 2.59", "Al4 | 1.79 1.52 2.54 | -0.01 -0.01 -0.02 | 0.00 0.01 | 2.58 2.58", "Al5 | -0.68 2.93 -2.50 | -0.01 -0.03 0.01 | 0.00 0.00 | 2.58 2.58"]}, "curves_in_HSE06": {"columns": "x | Q in u½Å | the cell's energy in eV above its own minimum, of N_i(+3) | of N_i(+2). Brackets mark a point that the curve leaves out, as one charge's electrons are changing their state there or before it, and a dash one that wasn't obtained.", "points": ["-0.37 | -1.47 | 2.674 | –", "-0.30 | -1.18 | 1.451 | –", "-0.21 | -0.84 | 0.615 | –", "-0.17 | -0.69 | 0.374 | (5.980)", "0.00 | 0.00 | 0.000 | (5.300)", "0.20 | 0.79 | 0.229 | 3.133", "0.40 | 1.58 | 0.636 | 1.556", "0.60 | 2.36 | 1.054 | 0.646", "0.80 | 3.15 | 1.472 | 0.159", "1.00 | 3.94 | 1.912 | 0.000", "1.19 | 4.68 | 2.402 | 0.146", "1.38 | 5.43 | 3.072 | 0.612", "1.57 | 6.17 | 3.990 | 1.412", "1.76 | 6.94 | (5.257) | 2.612"]}, "host_crystal": {"primitive_cell_Å": ["-4.7596 0.0000 0.0000", "2.3798 -4.1219 0.0000", "-2.3798 1.3740 4.3321"], "supercell_matrix": [[-2, -3, -1], [0, 2, -1], [3, 0, -1]], "nearest_image_Å": 12.7, "means_over_directions_in_r²SCAN": {"optical_permittivity": 3.1, "static_permittivity": 10.1, "mean_longitudinal_optical_phonon_meV": 108}, "masses_of_one_band_and_valley_in_HSE06": {"electron": {"density_of_states": 0.38, "harmonic_mean": 0.38}, "hole": {"density_of_states": 2.1, "harmonic_mean": 0.9}}}, "notes_on_the_results": {"notes_with_values_in_HSE06_unless_they_name_another_method": ["The search for starts, in HSE06 or r²SCAN, met a state well under its own lowest N_i(+3), at this charge or another, in which the host had rearranged further or another defect had formed. That state wasn't taken as a start.", "At the other charge's structure N_i(+3) has a lower electronic state than the one whose values are given: by 0.06 eV in r²SCAN (net spin 0 μB).", "The search for starts, in HSE06 or r²SCAN, met a state well under its own lowest N_i(+2), at this charge or another, in which the host had rearranged further or another defect had formed. That state wasn't taken as a start.", "In HSE06, DD-r²SCAN, HISS and r²SCAN the carrier changes its orbital on the defect between the minima. The curves keep to one orbital, so barriers beyond that change are less sure.", "In DD-r²SCAN and r²SCAN the level stops moving along the line before it reaches the conduction band. An excited state, which an extended curve may follow, or other motions could still take it there, so this doesn't show that electrons are captured slowly."]}, "run_times": ["HSE06 relaxation and search for lower electronic states in our DFT code, 3 runs (191 atoms): 18 to 21 s each on one H100.", "HSE06 in our DFT code: both charges' relaxations, the points of both curves, and the searches for lower electronic states (191 atoms): 144 s on one H100.", "HSE06 relaxation of the perfect supercell, and band edges in the primitive cell, in our DFT code (190 atoms): 22 s on one H200.", "HSE06 electron–phonon couplings with the band edges in our DFT code (191 atoms): 106 s on one H100.", "DD-r²SCAN in our DFT code: both charges' relaxations, the points of both curves, and the searches for lower electronic states (191 atoms): 202 s on one H100.", "DD-r²SCAN relaxation of the perfect supercell, and band edges in the primitive cell, in our DFT code (190 atoms): 14 s on one H200.", "HISS in our DFT code: both charges' relaxations, the points of both curves, and the searches for lower electronic states (191 atoms): 194 s on one H100.", "HISS relaxation of the perfect supercell, and band edges in the primitive cell, in our DFT code (190 atoms): 28 s on one H200.", "r²SCAN in our DFT code: both charges' relaxations, the points of both curves, and the searches for lower electronic states (191 atoms): 630 s on 32 vCPUs (AMD EPYC 9755).", "r²SCAN relaxation of the perfect supercell, and band edges in the primitive cell, in our DFT code (190 atoms): 12 s on 32 vCPUs (AMD EPYC)."]}